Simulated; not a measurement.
{"formula": "CeTiO3Cl", "space_group": "C2/m", "property": "relaxed structure and formation energy", "method": {"name": "r²SCAN+U (U = 1 eV on Ce and 1.4 eV on Ti)", "program": "dft", "known_error": "On oxides and halides of Ce and uranium in our tests, it missed measured formation enthalpies by 0.04 eV per atom on average."}, "notes": ["A learned potential took the relaxation's first steps, and DFT finished it. No distortion of lower symmetry was looked for, except any that an order of spins or orbitals brings, so the crystal may be unstable against one.", "The hull is built from a list of measured and predicted phases of these elements, in the same method. Most of those were relaxed by a learned potential and then loosely by DFT, which in a few left the potential's cell as it was.", "The energies of the metals with a U, and of O₂, F₂ and Cl₂, each have a shift that is fitted to measured formation enthalpies.", "A label such as O1 counts that element's sites, in the structure's order.", "The formation energy is relative to Ce's fitted energy, Ti's fitted energy, O₂'s fitted energy and Cl₂'s fitted energy.", "Our list of phases has no other structure of this formula, so none was compared.", "The electrons with a U may settle in several states, and this is the lowest that a search found in this cell. The moment on Ce is the spin alone, without the orbital moment, which opposes the spin and is usually larger.", "In our tests on UO₂, CeO₂ and CeF₃, the gap in r²SCAN+U was about 1 to 3 eV too narrow (against the measured gaps in Chen and Kaltsoyannis, J. Phys. Chem. C 126, 11426, 2022; Lukens et al., Chemical Science, 2023; and Itoh et al., Journal of Luminescence, 2009).", "r²SCAN+U can choose the wrong magnetic order, or give one to a crystal that really has none."], "caution": "Some of these results are doubtful; see the notes after them.", "structure": {"cell": {"a": 9.752, "b": 3.997, "c": 10.46, "beta": 106.51}, "sites": [["Ce", "4i", 0.2185, 0, 0.2081], ["Ti", "4i", 0.3773, 0, 0.561], ["O", "4i", 0.1677, 0, 0.4426], ["O", "4i", 0.3484, 0, 0.7309], ["O", "4i", 0.4239, 0, 0.3835], ["Cl", "4i", 0.1116, 0, 0.9026]], "relaxed_in": "r²SCAN+U (U = 1 eV on Ce and 1.4 eV on Ti)", "before_relaxation": {"source": "a calculated one, made by putting other elements into a structure from the Materials Project or the Crystallography Open Database and relaxing it with the learned potential PET-OMat", "space_group": "C2/m", "cell": {"a": 9.871, "b": 3.99, "c": 10.396, "beta": 106.19}, "sites": [["Ce", "4i", 0.2215, 0, 0.2097], ["Ti", "4i", 0.3773, 0, 0.5613], ["O", "4i", 0.1678, 0, 0.4399], ["O", "4i", 0.3489, 0, 0.7372], ["O", "4i", 0.4244, 0, 0.3811], ["Cl", "4i", 0.1125, 0, 0.9042]]}}, "values": {"formation_energy_eV_per_atom": -3.401, "energy_above_hull_meV_per_atom": 6, "band_gap_eV": 0.98, "gap_is_direct": false, "least_direct_gap_eV": 1.02, "density_g_per_cm3": 4.61, "volume_Å3_per_atom": 16.29, "magnetic_order": "ferromagnetic", "kind_of_order_is_decided_in_this_method": false, "net_moment_μB_per_formula_unit": 1.0, "dimensions_of_bonding": 3, "is_polar": false, "nearest_neighbours_Å": {"Ti–O": 1.86, "Ce–O": 2.25, "Ce–Cl": 3.03}, "neighbours": {"Ce": "4 O (2 at 2.25, 1 at 2.30 and 1 at 2.64 Å) and 4 Cl (2 at 3.03, 1 at 3.07 and 1 at 3.10 Å) [distorted CeO₄Cl₄ triangular dodecahedron]", "Ti": "6 O at 1.86 to 2.07 Å [TiO₆ octahedron, uneven bonds, angles 79 to 102°]", "O1": "3 Ti (2 at 2.04 and 1 at 2.07 Å) and 1 Ce at 2.64 Å", "O2": "1 Ti at 1.88 Å and 2 Ce at 2.25 Å", "O3": "2 Ti at 1.86 and 2.03 Å (101° apart) and 1 Ce at 2.30 Å", "Cl": "4 Ce (2 at 3.03, 1 at 3.07 and 1 at 3.10 Å)"}, "shortest_distances_of_other_pairs_Å": {"Ti–Ti": 3.02, "Ce–Ti": 3.46, "Ce–Ce": 4.0}, "lowest_mixture_of_other_formulas": [{"formula": "TiO2", "space_group": "I4_1/amd", "share_of_atoms": 0.5, "formation_energy_eV_per_atom": -3.301, "structure_is_from": "the Materials Project"}, {"formula": "CeOCl", "space_group": "P4/nmm", "share_of_atoms": 0.5, "formation_energy_eV_per_atom": -3.513, "structure_is_from": "the Materials Project"}], "energy_above_that_mixture_meV_per_atom": 6}, "notes_on_the_results": {"notes": ["The lowest orders that were compared lie within 1 meV per magnetic atom of each other, so in this method the crystal would order only below about 10 K, if at all, unless other pairs of spins couple more strongly.", "Through its 4 O and 4 Cl, Ce shares edges with 5 Ce and 3 Ti, and corners with 4 Ce and 1 Ti. Through its 6 O, Ti shares edges with 3 Ce and 3 Ti, and corners with 1 Ce and 2 Ti (Ti–O–Ti 156°).", "The TiO₂ in the mixture lies 8 meV per atom below its usual form, which is in space group P4_2/mnm (COD 9001681).", "The relaxed crystal is itself among the listed phases, one built by analogy with a form of SmTiO₃Cl.", "The magnetic order is undecided, since the lowest states are too close to rank with confidence.", "Occupations of the f and d shells' natural orbitals, out of 1 for each spin, with U = 1 eV on Ce and 1.4 eV on Ti: Ce, majority 0.99, 0.03, 0.02 × 2, 0.01 × 3 and minority 0.03, 0.02 × 2, 0.01 × 4; Ti, 0.31, 0.27, 0.18, 0.17, 0.15 in both spins.", "The band gap is indirect, from a point near k = (1, 0.37, −0.51) to the zone-boundary point k = (1, 0, −0.5). Both edges of the gap belong to the majority spin. The least direct gap within one spin lies at the zone-boundary point k = (1, 0, −0.5). Here k is in the reciprocal axes of the conventional cell."]}, "run_times": {"relaxation_and_ground_state": ["r²SCAN+U single point, 9 runs (12 atoms): from 23 s (80 k-points, light settings) to 2.5 min (48 k-points, spin-polarised) on 4 vCPUs (Intel Xeon), summing to 9.1 min.", "r²SCAN+U single point, 13 runs (spin-polarised): from 17 s (24 atoms, 40 k-points, light settings) to 1.7 min (12 atoms, 240 k-points) on 16 vCPUs, summing to 7.6 min.", "r²SCAN+U search for the lowest filling of the orbitals, 2 runs (12 atoms, 15 k-points, spin-polarised, light settings): 21 to 45 s each on 4 vCPUs (Intel Xeon).", "r²SCAN+U relaxation (12 atoms, 200 k-points, spin-polarised, 9 steps): 6.2 min on 16 vCPUs (Intel Xeon).", "r²SCAN+U single point with band energies, 2 runs (12 atoms, 200 k-points, spin-polarised): 39 s (bands at 220 k-points) and 49 s (bands at 32 k-points) on 16 vCPUs.", "Together these used 4.8 vCPU-hours."]}}